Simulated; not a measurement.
{"capacitor": "A film of tetragonal (P4mm) BaTiO₃ (001), 17 cation planes thick, ending in BaO, at the polar bulk's lattice, between Pt(001) electrodes, with La in place of all the outermost cations at the top face", "model": "It's a periodic stack at 0 K, which starts as one domain with abrupt, coherent interfaces, though the search may move their outermost anions. One slab of the electrode joins the film's top to the next image's bottom, which shorts the capacitor. The cell's area is 15.7 Å², each plane has 1 of the film's cations, and the electrodes are strained onto it. All but three planes at each face of the film move sideways as one, so in its middle the octahedra can't tilt, nor the film polarise in its plane. Each electrode is centred on the fourfold axis of a simple perovskite's cell, and the stack is held to whatever symmetry it has.", "method": "Plane-wave PAW DFT in VASP 6.6.1 at 520 eV, with 9 irreducible k-points, Gaussian smearing of 0.15 eV and no spin. For each face the learned potential PET-MAD proposed structures, from the registries that keep a simple perovskite's fourfold axis, at one orientation of the electrode. Where it found several low ones, they were ranked by three DFT steps each, in a film of 9 cation planes whose middle was held as in the bulk. The whole stack's atoms and its third cell vector were then relaxed in r²SCAN+rVV10, with PET-MAD proposing the steps. Every other method is a single point on that structure. A barrier is the distance from the Fermi level to the film's band edge, extrapolated to its outermost cations along the straight line of the electrostatic potential at its middle's atoms, whose slope is the field. In a polar (001) fluorite that line is fitted with a tail from each face, which falls to 31% a plane, so its field is the one that the middle would have without the faces' distortions. r²SCAN+rVV10's edges are those of a crystal that repeats the film's middle, on a Γ-centred mesh and without spin–orbit coupling. Each other method's edges are those, moved by its difference from r²SCAN+rVV10 in the bulk. r²SCAN+rVV10, PBEsol, LDA and RPBE, whose gaps are too small, are each self-consistent in the whole stack, as is TASK, whose gap is wider. The values with HSE06's edges keep r²SCAN+rVV10's potential and Fermi level in the stack. The polarisation is the Berry phase of the crystal that repeats the middle, and the displacement field adds the electrons' response to the film's field, by PBEsol's optical permittivity. A layer's offset is null where it lacks a fifth or more of the bulk's anions. A contact is a pair within 1.2 times the sum of its covalent radii, and isn't a bond where anions lie between two metals.", "known_errors": "These ideal interfaces miss our marks against measured ones, which are rough, oxidised and full of defects. Our 52 barriers with HSE06's edges are a mean of 0.6 eV (28%) off, counting three that we couldn't calculate as wholly wrong, and their changes between electrodes 0.47 eV (94%), with 71% of signs right. In GaN the Fermi level always came out too near the valence band, by up to 1.2 eV. In our own tests, HSE06 in the whole stack differed from its edges alone by a mean of 0.15 eV, and by up to 0.7 (25%). An electrode twice as thick moved two stacks' barriers by up to 0.07 eV (3%), and Quantum ESPRESSO matched VASP's PBEsol barriers to a mean of 0.01 eV (under 1%). The barriers' changes on switching also miss our mark. Eight are a mean of 0.7 eV (130%) from measured ones, which is worse than guessing no change. SrRuO₃'s screening length on BaTiO₃ is 2.1 and 3.4 times two measured ones. An electrode twice as thick moved two stacks' changes by 0.05 eV (14 and 10%). These energies have no measured values to be checked against. Faces of nearly the same energy can have very different barriers, and the search can miss a lower one. Between HfO₂, Hf₀.₅Zr₀.₅O₂ and ZrO₂ on one electrode, beyond the usual shift between those films, 30% of the barriers differed by over 0.25 eV (14% of their mean), and the worst by 2.5 eV, which can reverse the change on switching. So such a difference may come from the face that was found, and not from the film or electrode.", "numerical_checks": {"polarised_upwards": "The relaxation took 10 DFT points, and left a largest force of 0.011 eV/Å. A single point with spin ended with no moment over 0.05 µB. A finer k-mesh moves PBEsol's barriers by up to 0.030 eV (1.7% of its gap), and the voltage across the film from -0.118 to -0.137 V (by 15%).", "polarised_downwards": "The relaxation took 7 DFT points, and left a largest force of 0.017 eV/Å. A single point with spin ended with no moment over 0.05 µB. A finer k-mesh moves PBEsol's barriers by up to 0.031 eV (1.7% of its gap), and the voltage across the film from -0.164 to -0.182 V (by 11%)."}, "doubts": ["Some of these results are doubtful; see the notes after them."], "the_film's_bulk": {"lattice": "stress-free", "atoms_in_its_cell": 5, "that_cell's_r²SCAN+rVV10_edges_A": [3.965, 3.965, 4.061], "angles_deg": [90.0, 90.0, 90.0], "gaps_eV": {"r²SCAN+rVV10": 2.23, "PBEsol": 1.83, "LDA": 1.78, "RPBE": 1.91, "TASK": 2.62, "HSE06": 3.33}, "the_polar_phase's_r²SCAN+rVV10_polarisation_across_the_film_uC_per_cm2": 34.4, "its_PBEsol_optical_permittivity": 5.65}, "the_electrodes": {"crystal": "fcc Pt", "face": "Pt(001)", "r²SCAN+rVV10_bulk_a_b_c_A": [3.935, 3.935, 3.935], "principal_strains_to_fit_the_film_percent": [0.8, 0.8], "atomic_planes": 5, "atoms_in_its_first_plane": {"Pt": 2}}, "what_the_change_does": {"about": "These are against the same capacitor with no change. The changed face was searched afresh, so they include any change in its reconstruction or registry, which can outweigh a small change's own effect.", "without_the_change": "It stays polar, with 111% of the bulk's polarisation across its middle.", "polarised_upwards": {"outcome": "Its polarisation reversed.", "shift_of_the_top's_electron_barrier_eV": {"the_methods_agree_in_sign": "too close to tell"}}, "polarised_downwards": {"outcome": "It stays polar, with 105% of the bulk's polarisation across its middle.", "shift_of_the_top's_electron_barrier_eV": {"r²SCAN+rVV10": 0.41, "PBEsol": 0.39, "LDA": 0.37, "RPBE": 0.42, "the_methods_agree_in_sign": "yes"}}}, "polarised_upwards": {"outcome": "Its polarisation reversed.", "between_the_outermost_cation_planes_A": 32.4, "barriers_at_the_bottom_and_top_eV": {"HSE06's edges on r²SCAN+rVV10's line-up": {"for_electrons": [1.59, 1.43], "for_holes": [1.74, 1.91]}, "r²SCAN+rVV10": {"for_electrons": [1.2, 1.03], "for_holes": [1.03, 1.2]}, "PBEsol": {"for_electrons": [1.0, 0.88], "for_holes": [0.83, 0.95]}, "LDA": {"for_electrons": [0.9, 0.81], "for_holes": [0.88, 0.97]}, "RPBE": {"for_electrons": [1.04, 0.94], "for_holes": [0.87, 0.97]}, "TASK": {"for_electrons": [1.44, 1.27], "for_holes": [1.19, 1.36]}, "PBEsol_on_a_finer_k-mesh": {"for_electrons": [0.98, 0.85], "for_holes": [0.85, 0.98]}}, "upward_field_in_the_film_MV_per_cm": {"r²SCAN+rVV10": -0.5, "PBEsol": -0.4, "LDA": -0.3, "RPBE": -0.3, "TASK": -0.5}, "r²SCAN+rVV10_in_the_middle": {"upward_polarisation_of_its_structure_at_no_field_uC_per_cm2": -35.9, "upward_displacement_field_uC_per_cm2": -36.2, "strain_across_the_film_percent": 0.1}, "r²SCAN+rVV10_cation_planes_from_the_bottom": {"height_A": [0.0, 1.96, 4.08, 6.05, 8.15, 10.12, 12.22, 14.18, 16.28, 18.25, 20.35, 22.32, 24.41, 26.39, 28.43, 30.51, 32.4], "cations'_offset_above_their_layer's_anions_A": [-0.16, -0.14, -0.14, -0.15, -0.14, -0.15, -0.13, -0.15, -0.13, -0.15, -0.14, -0.15, -0.14, -0.14, -0.17, -0.14, -0.04], "that_offset_in_the_bulk_A": [0.13, 0.14, 0.13, 0.14, 0.13, 0.14, 0.13, 0.14, 0.13, 0.14, 0.13, 0.14, 0.13, 0.14, 0.13, 0.14, 0.13], "states_at_the_Fermi_level_per_eV_and_cation": [0.011, 0.0093, 0.00014, 0.00066, 2.6e-06, 4.9e-05, 1.1e-07, 3.6e-06, 1.8e-07, 4.1e-06, 2.3e-06, 5.3e-05, 2.7e-05, 0.0007, 0.00037, 0.013, 0.043], "cations'_mean_Bader_charge_e": [1.54, 2.27, 1.56, 2.28, 1.56, 2.28, 1.56, 2.29, 1.56, 2.29, 1.56, 2.28, 1.56, 2.29, 1.56, 2.29, 2.06]}, "r²SCAN+rVV10_interfaces": {"bottom": {"outermost_cations_to_the_electrode's_first_plane_A": 3.14, "that_plane's_buckling_A": 0.07, "outermost_non-metals'_heights_beyond_those_cations_A": {"O": [-0.16]}, "contacts_from_the_film_to_the_electrode": [{"pair": "Ba–Pt", "per_nm2": 31.8, "shortest_and_mean_A": [3.17, 3.98]}], "Bader_charge_of_the_electrode's_nearer_half_e_per_nm2": -1.65, "outermost_non-metals'_mean_Bader_charges_e": {"O": -1.23}, "search": "PET-MAD relaxed 4 structures, and DFT tried 2. In J/m² over the chosen one, as the mean of both polarities, they had 0.00, 0.37 in r²SCAN+rVV10, roughly, and 0.00, 0.12 on PET-MAD."}, "top": {"outermost_cations_to_the_electrode's_first_plane_A": 2.7, "that_plane's_buckling_A": 0.0, "outermost_non-metals'_heights_beyond_those_cations_A": {"O": [0.04]}, "contacts_from_the_film_to_the_electrode": [{"pair": "La–Pt", "per_nm2": 25.4, "shortest_and_mean_A": [3.34, 3.35]}], "Bader_charge_of_the_electrode's_nearer_half_e_per_nm2": -2.49, "outermost_non-metals'_mean_Bader_charges_e": {"O": -1.27}, "search": "PET-MAD relaxed 4 structures, and DFT tried 2. In J/m² over the chosen one, as the mean of both polarities, they had 0.00, 0.19 in r²SCAN+rVV10, roughly, and 0.00, 0.19 on PET-MAD."}}, "r²SCAN+rVV10_structure": {"formula": "Ba8O25Ti8La1Pt10", "cell_A": [[3.965, 0.0, 0.0], [0.0, 3.965, 0.0], [0.0, -1.983, 45.92]], "atoms_x_y_z_A": "Pt 1.98 0.00 -5.05; Pt 0.00 1.98 -5.05; Pt 0.00 0.00 -3.17; Pt 1.98 1.98 -3.10; Ba 0.00 0.00 0.00; O 1.98 1.98 0.16; Ti 1.98 1.98 1.96; O 1.98 0.00 2.10; O 0.00 1.98 2.10; Ba 0.00 0.00 4.08; O 1.98 1.98 4.22; Ti 1.98 1.98 6.05; O 1.98 0.00 6.19; O 0.00 1.98 6.19; Ba 0.00 0.00 8.15; O 1.98 1.98 8.29; Ti 1.98 1.98 10.12; O 1.98 0.00 10.26; O 0.00 1.98 10.26; Ba 0.00 0.00 12.22; O 1.98 1.98 12.35; Ti 1.98 1.98 14.18; O 1.98 0.00 14.33; O 0.00 1.98 14.33; Ba 0.00 0.00 16.28; O 1.98 1.98 16.42; Ti 1.98 1.98 18.25; O 0.00 1.98 18.39; O 1.98 0.00 18.40; Ba 0.00 0.00 20.35; O 1.98 1.98 20.48; Ti 1.98 1.98 22.32; O 1.98 0.00 22.46; O 0.00 1.98 22.46; Ba 0.00 0.00 24.41; O 1.98 1.98 24.55; Ti 1.98 1.98 26.39; O 1.98 0.00 26.53; O 0.00 1.98 26.53; Ba 0.00 0.00 28.43; O 1.98 1.98 28.61; Ti 1.98 1.98 30.51; O 1.98 0.00 30.65; O 0.00 1.98 30.65; La 0.00 0.00 32.40; O 1.98 1.98 32.44; Pt 0.00 1.98 35.09; Pt 1.98 0.00 35.10; Pt 1.98 1.98 37.02; Pt 0.00 0.00 37.03; Pt 1.98 0.00 38.95; Pt 0.00 1.98 38.95"}}, "polarised_downwards": {"outcome": "It stays polar, with 105% of the bulk's polarisation across its middle.", "between_the_outermost_cation_planes_A": 32.42, "barriers_at_the_bottom_and_top_eV": {"HSE06's edges on r²SCAN+rVV10's line-up": {"for_electrons": [1.62, 1.41], "for_holes": [1.72, 1.93]}, "r²SCAN+rVV10": {"for_electrons": [1.23, 1.02], "for_holes": [1.0, 1.22]}, "PBEsol": {"for_electrons": [1.02, 0.86], "for_holes": [0.81, 0.97]}, "LDA": {"for_electrons": [0.93, 0.79], "for_holes": [0.85, 0.99]}, "RPBE": {"for_electrons": [1.07, 0.92], "for_holes": [0.85, 0.99]}, "PBEsol_on_a_finer_k-mesh": {"for_electrons": [1.01, 0.83], "for_holes": [0.82, 1.0]}}, "upward_field_in_the_film_MV_per_cm": {"r²SCAN+rVV10": -0.7, "PBEsol": -0.5, "LDA": -0.4, "RPBE": -0.4}, "r²SCAN+rVV10_in_the_middle": {"upward_polarisation_of_its_structure_at_no_field_uC_per_cm2": -36.1, "upward_displacement_field_uC_per_cm2": -36.5, "strain_across_the_film_percent": 0.1}, "r²SCAN+rVV10_cation_planes_from_the_bottom": {"height_A": [0.0, 1.96, 4.08, 6.05, 8.16, 10.13, 12.23, 14.19, 16.29, 18.25, 20.36, 22.32, 24.42, 26.4, 28.45, 30.53, 32.42], "cations'_offset_above_their_layer's_anions_A": [-0.16, -0.14, -0.14, -0.15, -0.14, -0.15, -0.14, -0.15, -0.13, -0.15, -0.14, -0.15, -0.15, -0.14, -0.18, -0.14, -0.04], "that_offset_in_the_bulk_A": [-0.13, -0.14, -0.13, -0.14, -0.13, -0.14, -0.13, -0.14, -0.13, -0.14, -0.13, -0.14, -0.13, -0.14, -0.13, -0.14, -0.13], "states_at_the_Fermi_level_per_eV_and_cation": [0.011, 0.0091, 0.00013, 0.00064, 2.6e-06, 4.7e-05, 1.1e-07, 3.5e-06, 1.7e-07, 3.8e-06, 2.2e-06, 5e-05, 2.6e-05, 0.00066, 0.00036, 0.013, 0.043], "cations'_mean_Bader_charge_e": [1.54, 2.27, 1.57, 2.28, 1.56, 2.28, 1.56, 2.29, 1.56, 2.28, 1.56, 2.28, 1.56, 2.29, 1.56, 2.29, 2.06]}, "r²SCAN+rVV10_interfaces": {"bottom": {"outermost_cations_to_the_electrode's_first_plane_A": 3.14, "that_plane's_buckling_A": 0.07, "outermost_non-metals'_heights_beyond_those_cations_A": {"O": [-0.16]}, "contacts_from_the_film_to_the_electrode": [{"pair": "Ba–Pt", "per_nm2": 31.8, "shortest_and_mean_A": [3.18, 3.98]}], "Bader_charge_of_the_electrode's_nearer_half_e_per_nm2": -1.67, "outermost_non-metals'_mean_Bader_charges_e": {"O": -1.23}, "search": "PET-MAD relaxed 4 structures, and DFT tried 2. In J/m² over the chosen one, as the mean of both polarities, they had 0.00, 0.37 in r²SCAN+rVV10, roughly, and 0.00, 0.12 on PET-MAD."}, "top": {"outermost_cations_to_the_electrode's_first_plane_A": 2.71, "that_plane's_buckling_A": 0.0, "outermost_non-metals'_heights_beyond_those_cations_A": {"O": [0.04]}, "contacts_from_the_film_to_the_electrode": [{"pair": "La–Pt", "per_nm2": 25.4, "shortest_and_mean_A": [3.36, 3.36]}], "Bader_charge_of_the_electrode's_nearer_half_e_per_nm2": -2.49, "outermost_non-metals'_mean_Bader_charges_e": {"O": -1.27}, "search": "PET-MAD relaxed 4 structures, and DFT tried 2. In J/m² over the chosen one, as the mean of both polarities, they had 0.00, 0.19 in r²SCAN+rVV10, roughly, and 0.00, 0.19 on PET-MAD."}}, "r²SCAN+rVV10_structure": {"formula": "La1O25Ti8Ba8Pt10", "cell_A": [[3.965, 0.0, 0.0], [0.0, 3.965, 0.0], [0.0, -1.983, 45.964]], "atoms_x_y_z_A": "Pt 1.98 1.98 -6.98; Pt 0.00 0.00 -6.97; Pt 1.98 0.00 -5.05; Pt 0.00 1.98 -5.05; Pt 0.00 0.00 -3.18; Pt 1.98 1.98 -3.11; Ba 0.00 0.00 0.00; O 1.98 1.98 0.16; Ti 1.98 1.98 1.96; O 1.98 0.00 2.10; O 0.00 1.98 2.10; Ba 0.00 0.00 4.08; O 1.98 1.98 4.23; Ti 1.98 1.98 6.05; O 1.98 0.00 6.20; O 0.00 1.98 6.20; Ba 0.00 0.00 8.16; O 1.98 1.98 8.30; Ti 1.98 1.98 10.13; O 1.98 0.00 10.27; O 0.00 1.98 10.27; Ba 0.00 0.00 12.23; O 1.98 1.98 12.36; Ti 1.98 1.98 14.19; O 1.98 0.00 14.34; O 0.00 1.98 14.34; Ba 0.00 0.00 16.29; O 1.98 1.98 16.42; Ti 1.98 1.98 18.25; O 1.98 0.00 18.40; O 0.00 1.98 18.40; Ba 0.00 0.00 20.36; O 1.98 1.98 20.49; Ti 1.98 1.98 22.32; O 1.98 0.00 22.47; O 0.00 1.98 22.47; Ba 0.00 0.00 24.42; O 1.98 1.98 24.56; Ti 1.98 1.98 26.40; O 1.98 0.00 26.54; O 0.00 1.98 26.54; Ba 0.00 0.00 28.45; O 1.98 1.98 28.62; Ti 1.98 1.98 30.53; O 1.98 0.00 30.67; O 0.00 1.98 30.67; La 0.00 0.00 32.42; O 1.98 1.98 32.46; Pt 0.00 1.98 35.13; Pt 1.98 0.00 35.14; Pt 1.98 1.98 37.06; Pt 0.00 0.00 37.07"}}, "notes_on_the_results": {"doubts": ["With the film polarised upwards, it didn't keep its starting state throughout. Its polarisation reversed."]}, "run_times": ["r²SCAN+rVV10 relaxation of the film's bulk crystal in VASP (5 atoms): 494 s on 32 vCPUs (AMD EPYC).", "r²SCAN+rVV10, PBEsol, LDA, RPBE, TASK band edges of the film's bulk crystal in VASP (5 atoms): 51 s on 32 vCPUs (AMD EPYC).", "HSE06 band edges of the film's bulk crystal in VASP (5 atoms): 881 s on 32 vCPUs (AMD EPYC).", "r²SCAN+rVV10 Berry phases and PBEsol optical permittivity of the film's bulk crystal in VASP (5 atoms): 1,003 s on 32 vCPUs (AMD EPYC).", "r²SCAN+rVV10 relaxation of an electrode's bulk crystal in VASP (4 atoms): 309 s on 16 vCPUs (AMD EPYC).", "search for an interface's structure with the learned potential PET-MAD, 4 runs (27 atoms): 28 to 33 s each on 8 vCPUs (AMD EPYC, Intel Xeon).", "first relaxation of a capacitor with the learned potential PET-MAD, 7 runs (32 to 52 atoms): 11 to 18 s each on 8 vCPUs (AMD EPYC).", "r²SCAN+rVV10 relaxation of a capacitor in VASP, with steps from PET-MAD, 7 runs (32 to 52 atoms): 313 to 2,962 s each on 32 vCPUs (AMD EPYC, Intel Xeon).", "r²SCAN+rVV10 single point of a capacitor in VASP, with Bader charges by critic2, 3 runs (52 atoms): 282 to 459 s each on 32 vCPUs (AMD EPYC).", "PBEsol, LDA, RPBE single points of a capacitor in VASP, 3 runs (52 atoms): 306 to 502 s each on 32 vCPUs (AMD EPYC).", "PBEsol single point of a capacitor in VASP, 3 runs (52 atoms): 300 to 396 s each on 32 vCPUs (AMD EPYC, Intel Xeon).", "r²SCAN+rVV10 single point of a capacitor with spin in VASP, 3 runs (52 atoms): 986 to 1,401 s each on 32 vCPUs (AMD EPYC, Intel Xeon).", "TASK single point of a capacitor in VASP, 2 runs (52 atoms): 358 to 532 s each on 32 vCPUs (AMD EPYC, Intel Xeon).", "r²SCAN+rVV10 band edges and Berry phase of a crystal that repeats the film's middle in VASP, 3 runs (5 atoms): 88 to 108 s each on 32 vCPUs (AMD EPYC, Intel Xeon).", "single points of a capacitor in VASP, with no result: 923 s on 32 vCPUs (AMD EPYC)."]}